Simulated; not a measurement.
{"reaction": "[Sn(C₆H₄O₂)(OH)₂(H₂O)₂] + 2 H⁺ + 2 e⁻ ⇌ [Sn(C₆H₄O₂)(H₂O)₂] + 2 H₂O", "what": "Reduction of Sn(IV) with 1 × catecholate, at a net charge of 0, to Sn(II), with a proton for each electron", "ligand": {"name": "catecholate", "as_a_neutral_molecule": "C₆H₆O₂", "SMILES_without_its_movable_protons,_and_with_its_donors_numbered": "[O-:1]c1ccccc1[O-:2]"}, "about": "An equilibrium in water at 25 °C and infinite dilution, of the sort that decides what wet etches, cleans and polishes dissolve and keep in solution. A complex here has one central atom, and is given in its lowest form found, with whatever number of bound waters that has. Ions and ligands are crossed to fill series, so many of these species would really precipitate, polymerise or react further, or form too slowly to be seen, and none of that is considered.", "series": ["Reduction of M(IV) with 1 × catecholate, at a net charge of 0, to M(II), with a proton for each electron", "Reduction of Sn(IV) with 1 × L, at a net charge of 0, to Sn(II), with a proton for each electron", "Reduction of Sn(IV) with n × catecholate, at a net charge of 0, to Sn(II), with a proton for each electron", "Reduction of Sn(IV) with 1 × catecholate, at a net charge of q, to Sn(II), with a proton for each electron"], "method": {"solvent": "There are two models of the water, both inside a continuum. The fuller one gives each solute 12 explicit outer waters, beyond any that are bound to its centre. The other has no outer waters. The continuum has no hydrogen bonds, and hydrates small or highly charged ions too weakly, so without outer waters a reaction that neutralises charge is often too favourable by many powers of ten.", "structures": "The learned potential OrbMol-v2, with a cheap continuum and corrections from DFT, searched the number of bound waters, the donors, the protons' places, the shape and the conformation. The lowest forms were then relaxed in B3LYP-D4 by PySCF, in C-PCM water with SMD's radii, with def2-SVP on H to F, def2-TZVP on heavier atoms (less the main groups' f functions), and diffuse functions on N, chalcogens and halogens. They were ranked by their free energy in ωB97M-V, the main method, less 8 kJ/mol for each bound water, which is our estimate of its gain from outer waters. The lowest was given outer waters, as were any close second and any likely form with one or two more bound waters, which may last only among outer ones. The lowest of those was then taken, by that method and the potential's vibrations, or by DFT's own where those were in doubt. It's used in every method. The model with no outer waters uses the form from which that cluster was begun, which needn't be its own lowest. Except under its clusters, a species is described below as it is with no outer waters.", "outer_waters": "The learned potential searched about 250 arrangements of the outer waters on that form, and B3LYP-D4 relaxed the whole of the likeliest cluster in which the solute keeps its protons and ligands. Its vibrations are from one-sided differences of DFT's forces, less the potential's estimate of their anharmonic error. A solute X has the chemical potential of X(H₂O)₁₂, less that of (H₂O)₁₂ at a twelfth of the liquid's concentration. One minimum so stands for the liquid's many arrangements. Bound waters may come off as it relaxes, which leaves more than 12 outer ones, and those further ones are subtracted at water's own chemical potential. The solute's conformation isn't searched again among the waters, so it may keep an inner hydrogen bond that they would really open. A free ligand, or an ion with only water's ligands, usually has the mean of two or three independent searches. Any CCSD(T) value with outer waters is ωB97M-V's, plus what CCSD(T) changes in the reaction without them, in which each proton is for this counted as H₃O⁺ less H₂O. There is none if a species has another form among the waters.", "free_energies": "All methods share the terms for nuclear motion: a rigid rotor with B3LYP-D4's unscaled harmonic vibrations, from differences of its forces, with Grimme's free-rotor entropy for modes under about 100 cm⁻¹. Small imaginary wavenumbers, which waters' nearly free turns often give, count as real. The terms include the spin's multiplicity and the symmetry number, which for a complex and its clusters is that of its donors on the nearest ideal polyhedron, halved if it's chiral and its ligand isn't. A linear complex has the whole molecule's, if that is larger. Other forms, conformers and orbital degeneracy aren't counted. Solutes are at 1 mol/L, and water is the pure liquid.", "energies": "Final energies are single points by PySCF, in the def2-TZVPD basis with density fitting, in SMD's continuum of water at 25 °C, with SMD18's radii for Br and I and at least 2 Å for each metal. Elements past Kr have def2's scalar-relativistic core potentials, and there is no other relativity, no spin–orbit coupling and no counterpoise correction. The second continuum is C-PCM, with 1.2 times the van der Waals radii (1.32 Å for H, and at least 2.4 Å for metals) and no surface tensions. The values in a vacuum are on the same structures. There most ions with two or more negative charges don't bind their last electrons, which only the basis holds in. CCSD(T) is a composite estimate of its basis limit in a vacuum, with ωB97M-V's solvation energy added: Hartree–Fock in quadruple zeta, MP2's correlation extrapolated from triple and quadruple zeta (both by PySCF), and Psi4's DLPNO-CCSD(T) less its local MP2 in triple zeta, with its normal cut-offs, but for a tight one on pairs and looser ones on triples. The bases are jun-cc-pV(n+d)Z for H, B to F and Al to Cl, cc-pwCVnZ for the d block, and aug-cc-pwCVnZ less its highest diffuse shell for the heavier p block, with core potentials from Cu on. The d block's outer cores and the heavier p block's d shells are correlated, and other cores are frozen. On 14 small reactions of ours, the local approximation was 0.014 eV (0.6% of their mean size) from canonical CCSD(T) on average, and at most 0.04 eV (3%), and bound every complex a little too weakly.", "water": "With outer waters, a water molecule's chemical potential is the step from (H₂O)₁₂ to (H₂O)₁₃, by the means of about 16 searches of each. Without them, it's that of one molecule in the continuum, at 55.34 mol/L.", "electrons": "The electron is at the standard hydrogen electrode, with H₂ gas at 1 bar calculated in the same method.", "properties": "Charges, spins and Wiberg's bond orders are of ωB97M-V's orbitals in SMD, in intrinsic atomic orbitals that are built on the free atoms' Hartree–Fock orbitals. The frontier levels are that calculation's too, where the lowest empty one is often a diffuse state, and the dipole is about the centre of mass.", "tests": "Of 464 species that were searched again with twice the starts, 13 came out over 14 kJ/mol lower with outer waters, which is 2.5 powers of ten in a constant, and 13 as much higher. The largest fall was 25 kJ/mol. Of 925 searches of outer waters on ions that had several, 1 ended over 25 kJ/mol above their middle one, or the lower of two. Such a stray is left out, but wouldn't be noticed in a complex with a ligand, which nearly always has only one. In 189 reactions with no outer waters, ωB97M-V/def2-QZVPPD was 2.9 kJ/mol from the main method on average (4.2% of their free energies' mean size). In 189 reactions with no outer waters, ωB97M-V by Psi4 was 0.9 kJ/mol from the main method on average (1.3% of their free energies' mean size).", "runs": "The runs below include those on rival forms, whose warnings needn't apply to the forms that are used."}, "results": [{"model": "with 12 outer waters", "equation": "[Sn(C₆H₄O₂)(OH)₂(H₂O)₂] + 2 H⁺ + 2 e⁻ ⇌ [Sn(C₆H₄O₂)(H₂O)₂] + 2 H₂O", "known_error": "Against 76 potentials that were measured, or follow from measured constants, ωB97M-V's values with 12 outer waters were 0.20 V off on average (34% of their mean size), with a mean error of +0.12. The other methods' average misses were: PBE0-D3(BJ) 0.19, r²SCAN-D4 0.31, CCSD(T) 0.08 (on 12). Between like-charged cases that differ only in the ion or the ligand, the 104 changes were off by 35% of their measured mean size, and 96% of the 83 of 0.2 V or more had the right sign. Within one oxidation state, the 46 changes were off by 14% of their measured mean size, and 100% of the 35 of 0.2 V or more had the right sign. The check of ωB97M-V, whose marks were 0.3 V, 50% and 85%, was passed. For the 4 with this case's charges, the mean error was +0.08. For the 4 with this ion, the mean error was −0.08. Too few have this ligand to give an error for those.", "scatter": "Independent searches of one solute's outer waters scatter by about 6 kJ/mol, which here is a standard deviation of about 0.04 in the value.", "standard potential against the hydrogen electrode, in V": {"ωB97M-V": 0.09, "PBE0-D3(BJ)": 0.18, "r²SCAN-D4": 0.0, "CCSD(T)": 0.05}, "agreement": "The 4 methods agree in sign, and span 0.18. They share the structures and the model of the water, whose errors aren't in that spread."}, {"model": "with no outer waters", "equation": "[Sn(C₆H₄O₂)(OH)₂(H₂O)₂] + 2 H⁺ + 2 e⁻ ⇌ [Sn(C₆H₄O₂)(H₂O)₂] + 2 H₂O", "known_error": "Against 76 potentials that were measured, or follow from measured constants, ωB97M-V's values with no outer waters were 0.47 V off on average (83% of their mean size), with a mean error of +0.43. The other methods' average misses were: PBE0-D3(BJ) 0.36, r²SCAN-D4 0.27, LC-ωPBE-D3(BJ) 0.44, CCSD(T) 0.29 (on 12). Between like-charged cases that differ only in the ion or the ligand, the 104 changes were off by 29% of their measured mean size, and 99% of the 83 of 0.2 V or more had the right sign. Within one oxidation state, the 46 changes were off by 18% of their measured mean size, and 100% of the 35 of 0.2 V or more had the right sign. The check of ωB97M-V, whose marks were 0.3 V, 50% and 85%, was missed. For the 4 with this case's charges, the mean error was +0.25. For the 4 with this ion, the mean error was +0.70. Too few have this ligand to give an error for those.", "standard potential against the hydrogen electrode, in V": {"ωB97M-V": 0.32, "PBE0-D3(BJ)": 0.39, "r²SCAN-D4": 0.22, "LC-ωPBE-D3(BJ)": 0.23, "CCSD(T)": 0.28}, "agreement": "The 5 methods agree in sign, and span 0.17, or 53% of ωB97M-V's value. They share the structures and the model of the water, whose errors aren't in that spread.", "in_another_continuum": {"ωB97M-V in C-PCM": 0.32}}], "change_per_unit_of_pH_V": -0.059, "free_energy's_parts_kJ_per_mol, with H₂ as the reductant": {"ωB97M-V energy in a vacuum": -40.0, "ωB97M-V SMD solvation": -10.6, "B3LYP-D4 nuclear motion, with spin and symmetry": -11.8, "total with no outer waters": -62.3, "ωB97M-V change to the model with outer waters": 44.8, "total with 12 outer waters": -17.6}, "species": [{"species": "[Sn(C₆H₄O₂)(OH)₂(H₂O)₂]", "spin": "singlet", "coordination_number": 6, "shape": "octahedral", "opposite_each_other": ["H₂O and H₂O", "OH and phenolic O of C₆H₄O₂", "OH and phenolic O of C₆H₄O₂"], "bonds_to_the_centre": [{"donor": "phenolic O of C₆H₄O₂", "B3LYP-D4_lengths_Å": [2.064, 2.069], "ωB97M-V_bond_orders": [0.51, 0.51]}, {"donor": "OH", "B3LYP-D4_lengths_Å": [2.007, 2.011], "ωB97M-V_bond_orders": [0.63, 0.63]}, {"donor": "H₂O", "B3LYP-D4_lengths_Å": [2.257, 2.258], "ωB97M-V_bond_orders": [0.29, 0.29]}], "ωB97M-V_charges_e": {"Sn": 1.96, "C₆H₄O₂": -1.24, "H₂O, on average": 0.19, "OH, on average": -0.55}, "most_positive_proton": {"on": "O", "ωB97M-V_charge_e": 0.446, "B3LYP-D4_bond_length_Å": 0.974}, "ωB97M-V_levels_eV": {"highest filled": -7.808, "lowest empty": 0.256}, "ωB97M-V_dipole_D": 6.0, "ωB97M-V_SMD_solvation_energy_kJ_per_mol": -152.3, "CCSD_T1_diagnostic": 0.0139, "B3LYP-D4_zero_point_energy_kJ_per_mol": 425.5, "symmetry_number": 2, "searched": {"relaxations by the learned potential": 176, "constitutions ranked by DFT": 14, "forms that DFT began to relax": 9}, "other_forms": [{"form": "[Sn(C₆H₄O₂)(OH)₂(H₂O)]", "spin": "singlet", "shape": "trigonal bipyramidal", "donors": {"phenolic O of C₆H₄O₂": 2, "OH": 2, "H₂O": 1}, "free_energy_above_it_with_no_outer_waters_kJ_per_mol": {"ωB97M-V": 18.0, "PBE0-D3(BJ)": 13.5, "r²SCAN-D4": 22.3, "LC-ωPBE-D3(BJ)": 13.8}}], "B3LYP-D4_harmonic_wavenumbers_cm⁻¹": "33 76 82 97 105 123 140 142 161 166 183 190 216 229 260 270 298 305 322 470 485 494 530 552 567 572 580 638 644 659 671 757 759 805 848 872 872 879 948 991 1042 1109 1145 1216 1276 1288 1360 1480 1507 1571 1575 1622 1638 3171 3179 3187 3195 3715 3717 3782 3783 3791 3793", "B3LYP-D4_atoms_Å": "Sn 0.000 0.000 0.000; O -1.082 1.068 -1.405; C -2.064 1.798 -0.826; C -2.928 2.611 -1.564; C -3.927 3.349 -0.913; C -4.065 3.272 0.476; C -3.203 2.459 1.227; C -2.203 1.720 0.588; O -1.346 0.922 1.265; H -2.808 2.662 -2.650; H -4.598 3.983 -1.499; H -4.843 3.847 0.986; H -3.297 2.391 2.314; O 1.324 1.796 0.345; O 0.730 -1.037 1.555; O -1.478 -1.667 -0.361; O 1.331 -0.682 -1.344; H 1.235 2.208 1.223; H 1.150 -0.323 -2.227; H -1.142 -2.568 -0.204; H 1.500 -1.562 1.284; H -1.879 -1.677 -1.248; H 2.276 1.641 0.212", "its_clusters_with_outer_waters": [{"hydrogen_bonds_given_to_the_outer_waters": 6, "hydrogen_bonds_taken_from_them": 7, "ωB97M-V_charge_on_them_e": 0.03, "B3LYP-D4_bonds_to_the_centre_Å": {"phenolic O of C₆H₄O₂": [2.077, 2.089], "OH": [2.031, 2.046], "H₂O": [2.172, 2.172]}, "ωB97M-V_chemical_potential_less_that_with_no_outer_waters_kJ_per_mol": -36.4}], "the_first_cluster's_B3LYP-D4_atoms_Å": "Sn 0.000 0.000 0.000; O -1.093 1.131 -1.356; C -2.234 1.617 -0.822; C -3.107 2.445 -1.535; C -4.278 2.919 -0.926; C -4.577 2.570 0.394; C -3.707 1.742 1.118; C -2.540 1.265 0.518; O -1.670 0.446 1.174; H -2.860 2.709 -2.566; H -4.955 3.564 -1.492; H -5.490 2.939 0.869; H -3.928 1.459 2.150; O 0.903 1.845 0.705; O 0.883 -1.110 1.453; O -1.019 -1.779 -0.716; O 1.536 -0.230 -1.332; H 0.919 2.016 1.710; H 1.194 -0.149 -2.248; H -0.480 -2.644 -0.670; H 1.563 -1.682 1.041; H -1.380 -1.726 -1.643; H 1.831 1.951 0.355; O -1.456 1.090 3.872; H -1.071 0.310 4.337; H -1.569 0.800 2.939; O 0.381 -3.961 -0.650; H 0.201 -4.437 0.200; H 1.287 -3.589 -0.559; O 2.111 -0.197 3.685; H 3.035 -0.485 3.703; H 1.730 -0.532 2.829; O -0.256 -5.160 1.731; H -0.405 -4.326 2.251; H 0.480 -5.609 2.173; O 3.233 1.761 -0.624; H 3.990 1.407 -0.133; H 2.778 0.970 -1.013; O -3.081 -1.735 2.088; H -2.600 -0.953 1.729; H -3.413 -2.202 1.307; O -0.164 -1.072 5.092; H -0.407 -1.764 4.433; H 0.722 -0.782 4.786; O 2.675 -2.472 -0.370; H 3.630 -2.588 -0.481; H 2.419 -1.669 -0.891; O -0.682 -2.767 2.940; H -1.597 -2.506 2.675; H -0.107 -2.185 2.378; O 0.013 0.313 -3.737; H -0.455 0.828 -3.044; H -0.539 -0.492 -3.794; O 0.949 2.256 3.266; H 0.047 1.954 3.547; H 1.523 1.497 3.523; O -1.917 -1.728 -3.256; H -2.796 -1.328 -3.366; H -1.996 -2.618 -3.636"}, {"species": "[Sn(C₆H₄O₂)(H₂O)₂]", "spin": "singlet", "coordination_number": 4, "shape": "distorted seesaw", "opposite_each_other": ["H₂O and H₂O"], "bonds_to_the_centre": [{"donor": "phenolic O of C₆H₄O₂", "B3LYP-D4_lengths_Å": [2.125, 2.127], "ωB97M-V_bond_orders": [0.55, 0.55]}, {"donor": "H₂O", "B3LYP-D4_lengths_Å": [2.628, 2.635], "ωB97M-V_bond_orders": [0.19, 0.19]}], "ωB97M-V_charges_e": {"Sn": 1.11, "C₆H₄O₂": -1.32, "H₂O, on average": 0.1}, "most_positive_proton": {"on": "O", "ωB97M-V_charge_e": 0.423, "B3LYP-D4_bond_length_Å": 0.971}, "ωB97M-V_levels_eV": {"highest filled": -7.614, "lowest empty": 0.785}, "ωB97M-V_dipole_D": 6.64, "ωB97M-V_SMD_solvation_energy_kJ_per_mol": -101.3, "CCSD_T1_diagnostic": 0.0144, "B3LYP-D4_zero_point_energy_kJ_per_mol": 349.9, "symmetry_number": 2, "searched": {"relaxations by the learned potential": 176, "constitutions ranked by DFT": 19, "forms that DFT began to relax": 9}, "other_forms": [{"form": "[Sn(C₆H₄O₂)(H₂O)]", "spin": "singlet", "shape": "trigonal pyramidal", "donors": {"phenolic O of C₆H₄O₂": 2, "H₂O": 1}, "free_energy_above_it_with_no_outer_waters_kJ_per_mol": {"ωB97M-V": -5.4, "PBE0-D3(BJ)": -6.8, "r²SCAN-D4": -4.6, "LC-ωPBE-D3(BJ)": -7.4}}, {"form": "[Sn(C₆H₄O₂)]", "spin": "singlet", "shape": "bent", "donors": {"phenolic O of C₆H₄O₂": 2}, "free_energy_above_it_with_no_outer_waters_kJ_per_mol": {"ωB97M-V": 11.1, "PBE0-D3(BJ)": 6.5, "r²SCAN-D4": 13.2, "LC-ωPBE-D3(BJ)": 8.1}}], "B3LYP-D4_harmonic_wavenumbers_cm⁻¹": "36 58 74 81 98 109 120 153 173 208 252 262 323 361 366 431 437 474 514 531 578 610 622 755 757 799 867 868 944 986 1042 1107 1143 1210 1273 1281 1357 1474 1504 1574 1575 1616 1628 3167 3174 3182 3192 3747 3748 3826 3827", "B3LYP-D4_atoms_Å": "Sn 0.000 0.000 0.000; O 1.969 -0.171 -0.780; C 2.922 -0.089 0.175; C 4.289 -0.172 -0.115; C 5.239 -0.081 0.913; C 4.825 0.094 2.237; C 3.458 0.178 2.542; C 2.500 0.089 1.525; O 1.172 0.166 1.767; H 4.600 -0.309 -1.155; H 6.304 -0.147 0.672; H 5.563 0.165 3.041; H 3.121 0.315 3.573; O 0.403 -2.573 0.348; O 0.612 2.551 -0.254; H 1.254 -2.700 0.800; H -0.255 -2.963 0.947; H 1.458 2.720 0.193; H -0.028 3.118 0.207", "forms_compared_with_outer_waters": {"about": "Each is from its own search, and as DFT left it. Their free energies are by ωB97M-V and the learned potential's vibrations, and are unsure by about 10 kJ/mol. ", "forms": [{"form": "[Sn(C₆H₄O₂)(H₂O)₂]", "spin": "singlet", "shape": "seesaw", "donors": {"phenolic O of C₆H₄O₂": 2, "H₂O": 2}, "free_energy_kJ_per_mol": 0}, {"form": "[Sn(C₆H₄O₂)(H₂O)]", "spin": "singlet", "shape": "trigonal pyramidal", "donors": {"phenolic O of C₆H₄O₂": 2, "H₂O": 1}, "free_energy_kJ_per_mol": 14}]}, "its_clusters_with_outer_waters": [{"hydrogen_bonds_given_to_the_outer_waters": 4, "hydrogen_bonds_taken_from_them": 5, "ωB97M-V_charge_on_them_e": -0.04, "B3LYP-D4_bonds_to_the_centre_Å": {"phenolic O of C₆H₄O₂": [2.163, 2.167], "H₂O": [2.502, 2.649]}, "ωB97M-V_chemical_potential_less_that_with_no_outer_waters_kJ_per_mol": -9.7}], "the_first_cluster's_B3LYP-D4_atoms_Å": "Sn 0.000 0.000 0.000; O 1.996 0.166 -0.815; C 2.964 0.265 0.131; C 4.322 0.346 -0.195; C 5.282 0.466 0.819; C 4.887 0.507 2.160; C 3.528 0.428 2.497; C 2.562 0.304 1.493; O 1.234 0.238 1.765; H 4.615 0.319 -1.247; H 6.341 0.529 0.555; H 5.634 0.603 2.952; H 3.205 0.462 3.540; O 0.718 -2.380 0.276; O 0.101 2.647 -0.053; H 0.569 -2.848 -0.585; H 0.125 -2.805 0.945; H 0.995 2.971 0.224; H -0.531 2.927 0.657; O 2.508 -1.693 -2.785; H 2.514 -1.150 -3.605; H 2.355 -1.035 -2.065; O 0.410 2.168 3.572; H 0.727 1.480 2.940; H 1.074 2.892 3.514; O 3.762 3.920 -1.760; H 3.234 3.229 -2.237; H 3.541 4.756 -2.196; O 2.569 0.136 -4.905; H 1.776 0.129 -5.462; H 2.417 0.860 -4.247; O 0.520 -1.422 3.794; H 0.798 -0.792 3.082; H 0.037 -0.879 4.434; O 2.233 1.944 -2.877; H 1.340 2.366 -2.916; H 2.163 1.303 -2.125; O 0.537 -3.446 -2.236; H 1.227 -2.808 -2.560; H -0.282 -3.185 -2.683; O -1.579 3.162 2.025; H -1.727 4.092 2.253; H -0.907 2.834 2.681; O -0.800 -3.311 2.350; H -0.415 -2.627 2.956; H -1.734 -3.069 2.254; O -0.287 3.055 -2.706; H -0.332 4.001 -2.909; H -0.233 3.002 -1.719; O 2.258 4.242 3.271; H 2.435 4.123 2.309; H 1.834 5.110 3.344; O 2.626 3.458 0.661; H 3.067 3.733 -0.185; H 3.008 2.586 0.859"}], "run_times": ["a search by a learned potential (OrbMol-v2, with a cheap continuum), with single points and forces by B3LYP-D4 in C-PCM water in PySCF, 2 runs (25 to 26 atoms): 468 to 480 s each on 8 vCPUs (Intel Xeon).", "relaxation of the likeliest forms by B3LYP-D4 in C-PCM water, in PySCF, 2 runs (22 to 26 atoms): 634 to 882 s each on 8 vCPUs (AMD EPYC).", "a search by a learned potential (OrbMol-v2, with a cheap continuum), with single points by B3LYP-D4 in C-PCM water in PySCF (3 atoms): 18 s on 8 vCPUs (AMD EPYC).", "relaxation of the likeliest forms by B3LYP-D4 in C-PCM water, in PySCF (3 atoms): 17 s on 4 vCPUs (AMD EPYC).", "vibrations by B3LYP-D4 in C-PCM water, in PySCF, 2 runs (2 to 3 atoms): 5 to 7 s each on 4 vCPUs (AMD EPYC).", "def2-TZVPD single points in PySCF, in four functionals in SMD water, and in ωB97M-V also in C-PCM and a vacuum, 9 runs (2 to 23 atoms): 5 to 1,072 s each on 4 vCPUs (AMD EPYC, Intel Xeon).", "def2-TZVPD single points in PySCF, in four functionals in SMD water, and in ωB97M-V also in C-PCM and a vacuum (26 atoms): 764 s on 8 vCPUs (AMD EPYC).", "vibrations by B3LYP-D4 in C-PCM water, in PySCF, 5 runs (13 to 23 atoms): 145 to 746 s each on 16 vCPUs (AMD EPYC).", "a search of outer waters by a learned potential (OrbMol-v2, with a cheap continuum), 4 runs (52 to 59 atoms): 838 to 1,120 s each on 32 vCPUs (AMD EPYC, Intel Xeon).", "relaxation with outer waters by B3LYP-D4 in C-PCM water, in PySCF, 4 runs (52 to 59 atoms): 781 to 1,152 s each on 16 vCPUs (AMD EPYC, Intel Xeon).", "vibrations with outer waters by B3LYP-D4 in C-PCM water, in PySCF, 5 runs (55 to 59 atoms): 2,121 to 2,770 s each on 32 vCPUs (AMD EPYC, Intel Xeon).", "def2-TZVPD single points in PySCF, in three functionals in SMD water, 4 runs (52 to 59 atoms): 805 to 1,548 s each on 32 vCPUs (AMD EPYC).", "a search for forms with more bound waters by a learned potential (OrbMol-v2, with a cheap continuum), with single points by B3LYP-D4 in C-PCM water in PySCF (22 atoms): 91 s on 8 vCPUs (Intel Xeon).", "relaxation by B3LYP-D4 in C-PCM water, in PySCF (2 atoms): 17 s on 4 vCPUs (AMD EPYC)."]}